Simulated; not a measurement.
{"formula": "Tl2Ag2SnTe4", "space_group": "Fmm2", "property": "Bader charges", "method": {"name": "r²SCAN+rVV10, with Bader's analysis of the density", "program": "our DFT code", "known_error": "In our tests on over 100 crystals, our DFT code's and VASP's mean charges of an element differed by 0.01 e in the median, and by about 0.3 e at most, in perchlorates, where our DFT code's match a calculation with all the electrons."}, "notes": ["A Bader charge is not an oxidation state: in a salt it's usually smaller, and in an alloy it also counts how the atoms share the space.", "Our own script averages the atoms' charges, and gives any maximum of the density on a bond between two like atoms of a non-metal or metalloid to those atoms.", "The values leave out spin–orbit coupling.", "The remaining notes are on the crystal's structure and ground state.", "r²SCAN+rVV10 puts Cu's and Ag's filled d levels too high, so such a compound's gap is typically 0.6 to 1.1 eV too narrow, and can close."], "structure": {"cell": {"a": 11.859, "b": 12.409, "c": 7.504}, "sites": [["Tl", "8b", 0.25, 0.25, 0], ["Ag", "8c", 0, 0.1136, 0.099], ["Sn", "4a", 0, 0, 0.5185], ["Te", "8c", 0, 0.1759, 0.7465], ["Te", "8d", 0.1819, 0, 0.2827]], "relaxed_in": "r²SCAN+rVV10", "starting_structure": "a calculated one, made by putting other elements into a structure from the Materials Project or the Crystallography Open Database and relaxing it with the learned potential PET-OMat"}, "values": {"mean_charges_e": {"Tl": 0.49, "Ag": 0.13, "Sn": 0.79, "Te": -0.51}, "mean_basin_volumes_Å3": {"Tl": 30.0, "Ag": 21.2, "Sn": 23.5, "Te": 37.5}}, "ground_state": {"method": "r²SCAN+rVV10", "program": "our DFT code", "energy_above_hull_meV_per_atom": 5, "magnetic_order": "none"}, "run_times": {"this_property": ["Our DFT code, r²SCAN+rVV10 single point with Bader charges (9 atoms, 189 k-points): 64 s on 4 vCPUs (Intel Xeon)."]}}